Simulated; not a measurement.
{"formula": "Na4ZnNp3N8", "space_group": "R-3m", "property": "relaxed structure and formation energy", "method": {"name": "r²SCAN", "program": "dft", "known_error": "On compounds of Pa to Cm in our tests, with or without rVV10, it missed over 50 measured formation enthalpies by 0.07 to 0.08 eV per atom and 147 volumes by 2.2% on average. Its competing phases and elements may have used any of our builds."}, "notes": ["A learned potential took the relaxation's first steps, and DFT finished it. No distortion of lower symmetry was looked for, except any that an order of spins or orbitals brings, so the crystal may be unstable against one.", "The values with spin–orbit coupling rest on a further run, with no atom moved and the spins started along c. All the others leave it out. With Pa to Cm we haven't tested the coupling's effect on the formation energy against measurement, and it can differ much between functionals and between programs.", "In our tests the cohesive energies of Th to Cm missed by up to 1 eV per atom.", "A label such as Na1 counts that element's sites, in the structure's order.", "The formation energy is relative to bcc Na, hcp Zn, α-Np and N₂ molecules.", "Our list of phases has no other structure of this formula, so none was compared.", "One of its competing phases is an azide, and r²SCAN makes azides too stable beside N₂. In our tests without dispersion, 11 metal azides all came out below their measured formation enthalpies (Gray and Waddington, 1956, Proc. R. Soc. Lond. A 235, 106), by 0.5 to 1.1 eV for each N₃ group. So an azide can seem stable though the real one would release energy by giving off N₂.", "A partly filled 5f shell has several states in r²SCAN, and a calculation can end in one that is up to 0.1 eV per atom above the lowest, with another gap and another ranking of the magnetic orders.", "The moments on neptunium are the spins alone, without the orbital moment, which opposes the spin and is usually as large or larger. The real moments on neptunium, and their order, may be quite different, or they may vanish.", "Neptunium has no stable isotope, so this crystal is radioactive.", "With spin–orbit coupling a gap in r²SCAN is usually too narrow, so it needn't be nearer the real one than the gap without.", "r²SCAN can choose the wrong magnetic order, or give one to a crystal that really has none."], "caution": "Some of these results are doubtful; see the notes after them.", "values": {"formation_energy_eV_per_atom": -0.823, "energy_above_hull_meV_per_atom": 76, "cohesive_energy_eV_per_atom": 4.4, "band_gap_eV": 0.95, "density_g_per_cm3": 7.38, "volume_Å3_per_atom": 13.78, "magnetic_order": "ferrimagnetic", "kind_of_order_is_decided_in_this_method": false, "net_moment_μB_per_formula_unit": 1.0, "formation_energy_with_spin_orbit_eV_per_atom": -0.872, "band_gap_with_spin_orbit_eV": 0.69, "dimensions_of_bonding": 3, "is_polar": false, "nearest_neighbours_Å": {"Np–N": 2.15, "Zn–N": 2.35, "Na–N": 2.5}, "neighbours": {"Na1": "6 N at 2.50 Å [NaN₆ octahedron, angles 77 to 103°]", "Na2": "6 N (2 at 2.61 and 4 at 2.68 Å) [NaN₆ octahedron, angles 80 to 100°]", "Zn": "6 N at 2.35 Å [ZnN₆ octahedron, angles 78 to 102°]", "Np": "6 N (4 at 2.15 and 2 at 2.22 Å), 4 Np at 3.38 Å and 2 Zn at 3.38 Å [NpN₆ octahedron, angles 78 to 102°]", "N1": "3 Np at 2.22 Å and 3 Na at 2.61 Å", "N2": "2 Np at 2.15 Å, 1 Zn at 2.35 Å and 3 Na (1 at 2.50 and 2 at 2.68 Å)"}, "shortest_distances_of_other_pairs_Å": {"Na–Na": 3.38, "Na–Zn": 3.4, "Na–Np": 3.4}, "lowest_mixture_of_other_formulas": [{"formula": "NaNpN2", "space_group": "C2/m", "share_of_atoms": 0.75, "formation_energy_eV_per_atom": -1.157, "structure_is_from": "OQMD"}, {"formula": "NaN2", "space_group": "P4/mmm", "share_of_atoms": 0.144, "formation_energy_eV_per_atom": -0.142, "structure_is_from": "OQMD"}, {"formula": "NaZn13", "space_group": "Fm-3c", "share_of_atoms": 0.067, "formation_energy_eV_per_atom": -0.091, "structure_is_from": "the Materials Project"}, {"formula": "NaN3", "space_group": "C2/m", "share_of_atoms": 0.038, "formation_energy_eV_per_atom": -0.13, "structure_is_from": "the Materials Project"}], "energy_above_that_mixture_meV_per_atom": 76}, "structure": {"cell": {"a": 6.759, "c": 16.721}, "sites": [["Na", "3a", 0, 0, 0], ["Na", "9e", 0.5, 0, 0], ["Zn", "3b", 0, 0, 0.5], ["Np", "9d", 0.5, 0, 0.5], ["N", "6c", 0, 0, 0.2299], ["N", "18h", 0.1535, 0.8465, 0.1042]], "relaxed_in": "r²SCAN", "before_relaxation": {"source": "a calculated one from the Alexandria database", "space_group": "R-3m", "cell": {"a": 6.791, "c": 16.911}, "sites": [["Na", "3a", 0, 0, 0], ["Na", "9e", 0.5, 0, 0], ["Zn", "3b", 0, 0, 0.5], ["Np", "9d", 0.5, 0, 0.5], ["N", "6c", 0, 0, 0.2285], ["N", "18h", 0.1527, 0.8473, 0.1044]]}}, "notes_on_the_results": {"notes": ["The hull is built from a list of measured and predicted phases of these elements, in the same method. Most of those were relaxed by a learned potential and then loosely by DFT, which in a few left the potential's cell as it was. Where a further search of such a phase's structure and magnetic order ended lower and lowers the hull, that result counts.", "Through its 6 N, Na1 shares edges with 6 Na and 6 Np, and corners with 6 Zn. Through its 6 N, Na2 shares edges with 6 Na, 2 Zn and 4 Np, and corners with 6 Np. Through its 6 N, Zn shares edges with 6 Na and 6 Np, and corners with 6 Na. Through its 6 N, Np shares edges with 6 Na, 2 Zn and 4 Np, and corners with 6 Na.", "The magnetic order is undecided, since the lowest states are too close to rank with confidence.", "Whether the band gap is direct is left open, since the calculated cell is nearly 4 copies of a smaller one, whose bands it folds together. r²SCAN puts the filled 5f levels of neptunium too high and the empty ones too low, so the real gap may be much wider than r²SCAN's."]}, "run_times": {"relaxation_and_ground_state": ["The learned potential PET-OMat, first guess at the structure, which DFT may not use (16 atoms): 12 s on 4 vCPUs (Intel Xeon).", "r²SCAN single point, 5 runs: from 29 s (16 atoms, 4×4×4 k-mesh, light settings) to 1.7 min (32 atoms, 32 k-points, spin-polarised, light settings) on 4 vCPUs (Intel Xeon), summing to 5.0 min.", "r²SCAN single point, 14 runs (spin-polarised): from 12 s to 3.0 min (both of those: 32 atoms, 32 k-points, light settings) on 16 vCPUs, summing to 14 min.", "r²SCAN relaxation (16 atoms, 108 k-points, spin-polarised, 5 steps): 43 s on 16 vCPUs (Intel Xeon).", "r²SCAN single point with band energies, 3 runs (16 atoms, spin-polarised): from 31 s (4×4×4 k-mesh, bands at 15 k-points) to 93 s (6×6×6 k-mesh, bands at 150 k-points) on 16 vCPUs (Intel Xeon), summing to 3.3 min.", "r²SCAN+SOC single point with band energies, 2 runs (16 atoms, 4×4×4 k-mesh): 4.5 min (bands at 15 k-points) and 10 min (with a search for the band edges over many further k-points) on 16 vCPUs (Intel Xeon).", "Together these used 9.2 vCPU-hours."]}}